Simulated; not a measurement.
{"material": "amorphous SiO₂/largely crystalline HfO₂ with an oxide layer of 50% Tb and 50% Ti", "family": "dipole layers between amorphous silica and largely crystalline hafnia", "design": {"dopant": "Tb", "codopant": "Ti", "share": 50}, "added_cations_1e14_per_cm2": {"Tb": 3.63, "Ti": 3.63}, "method": "Learned potentials made this structure. NEP89 quenched the two films, and PET-MAD relaxed them, and then, with every mass set to 25 u, melted the middle of the stack at 5000 K, held it at 3200 K for 4.5 ps, cooled it to 1400 K in 9 ps and then to 100 K, and relaxed it. r²SCAN in our DFT code at 500 eV (PAW, Γ point, dipole correction) then relaxed it for up to 12 steps, towards 0.12 eV/Å. Atoms tagged 0 stayed where the potentials put them, and those tagged 2 moved as one body. The undoped stacks' and crystalline oxides' values were calculated beforehand in our DFT code, with the same PAW files. A threshold shift is the vacuum step of a blank, which is the same stack with a layer of HfO₂, less this stack's. The learned potential is poor for open 4f shells, so it melted Y in place of Tb, and only the DFT relaxation tells the two apart. There Tb is trivalent, with its 4f electrons held in the core, so their levels are left out of the gap.", "check_against_measurements": "This method missed its check: for six elements, differences between mean shifts were 0.32 V off, where 0.25 was allowed and predicting no change gives 0.44. That supports a large change's direction, and not its size. The other quantities are unchecked. No measured shift was compared for Tb. Measured with Ti alone, in other stacks: about +0.25 V for 1 nm of its oxide (Maeng et al., Applied Physics Letters 96, 082905, 2010).", "limits": "There is no silicon channel, gate metal or fixed charge, and the layer was put at the interface by hand. The potentials have no explicit long-range electrostatics. PET-MAD's energies favour large dipoles more than r²SCAN's do, so it probably exaggerates differences between layers. The slab's free faces can set its gap. The melt's height is fixed by an assumed volume for each oxide, which the added thickness mostly repeats.", "note": "This is one small glass. Its step scatters from glass to glass by 0.6 to 1.2 V, depending on the layer, so only the mean of many is a prediction. A state's shares are as our DFT code divides it among the atoms, and another division would give other shares.", "caution": "Some of these results are doubtful; see the notes after them.", "zero_of_the_shifts": "The blank only adds HfO₂ to HfO₂, which should shift nothing, yet its vacuum step lies 0.26 ± 0.05 V from that of the stack with no layer, for an unknown cause. So the zero of these shifts is unsure by about that much, and those from the blank were mostly more negative than the measured ones. This layer's mean shift is negative from the blank and positive from the stack with no layer, so the calculation doesn't show which way it moves a threshold.", "threshold_shift_of_all_cells_V": {"mean": -0.234, "standard_error": 0.068, "cells": 128, "mean_from_the_stack_with_no_layer": 0.031}, "r2SCAN": {"vacuum_step_hafnia_less_silica_eV": -1.3, "slab_gap_eV": 3.297, "highest_filled_state_shares": {"O": 0.95, "Si": 0.0, "Hf": 0.05, "Ti": 0.0, "Tb": 0.0}, "lowest_empty_state_shares": {"O": 0.21, "Si": 0.0, "Hf": 0.07, "Ti": 0.71, "Tb": 0.01}, "threshold_shift_V": -0.115, "largest_force_left_eV_per_angstrom": 0.757, "dopants": {"Tb": {"effective_coordination_number": 5.39, "oxygen_bond_angstrom": 2.299, "share_of_its_oxygens_on_Si": 0.32, "share_of_its_oxygens_on_Hf": 0.68}, "Ti": {"effective_coordination_number": 4.51, "oxygen_bond_angstrom": 1.882, "share_of_its_oxygens_on_Si": 0.17, "share_of_its_oxygens_on_Hf": 0.78}}, "Si_O_Si_bridges": 44, "oxygens_on_one_Si": 8, "O_O_bonds": 0}, "structure_from_the_learned_potentials": {"cell_angstrom": [10.5, 10.5, 29.0], "elements": "O O O O O Si Si O Si Si Si O Si Si O O O Si O Si Si O O Si Si Si O O O O O Si O O O O O O O O Si O O O Si O O O O O O O O Si O O O Si Si O Si Si Si O Si O Si O O O O O Hf O O O Hf O Hf O O O O O O O Hf O O O Hf Hf O O O O Hf O O O O O O Hf Hf O Hf O Hf O O Hf O O Hf Hf O O Hf O Hf O Hf O Hf O Hf O O Hf O Hf O O Hf O O O O O O O Hf Hf O O Ti Ti Tb O O O O Tb Tb Ti O O O O O O O Tb O Ti", "tags": "1010110000001111001011010011000100110011101000010101110010110100101101102112222212121122122122212121111111122221112221122112111222121212212112111111111111111111111111", "positions_angstrom": [[9.567, 7.801, 10.372], [6.463, 9.793, 5.213], [8.228, 6.198, 12.101], [7.145, 3.904, 5.593], [6.26, 1.924, 13.004], [9.319, 0.92, 9.016], [5.062, 9.721, 6.051], [4.737, 3.018, 6.137], [2.286, 0.317, 6.13], [1.471, 7.931, 7.399], [6.609, 5.971, 8.486], [3.157, 4.156, 7.867], [1.764, 5.461, 11.9], [9.468, 6.337, 11.082], [1.641, 8.198, 9.001], [4.244, 1.582, 11.297], [5.326, 6.929, 8.111], [5.747, 4.28, 6.328], [2.826, 6.442, 12.607], [3.699, 2.698, 7.326], [10.27, 9.121, 11.083], [5.764, 5.016, 12.334], [3.79, 0.089, 5.494], [5.144, 0.876, 12.476], [8.681, 3.822, 6.161], [6.807, 9.943, 8.48], [9.953, 10.323, 10.042], [3.964, 8.502, 10.52], [4.597, 8.189, 5.941], [6.177, 4.528, 7.879], [0.676, 4.201, 8.505], [3.56, 1.544, 9.826], [8.748, 3.639, 7.781], [8.982, 10.395, 5.273], [0.38, 6.385, 11.943], [6.777, 5.879, 10.044], [1.889, 9.407, 6.842], [8.011, 6.479, 7.765], [9.649, 2.351, 9.727], [7.684, 0.723, 8.982], [2.135, 4.068, 9.157], [4.516, 2.015, 8.545], [4.353, 0.244, 13.749], [9.978, 0.842, 7.49], [9.97, 1.032, 5.874], [5.452, 10.163, 7.59], [8.366, 7.775, 5.45], [2.341, 2.616, 9.848], [2.732, 6.909, 7.147], [1.479, 9.072, 11.272], [0.962, 0.732, 5.266], [5.818, 10.126, 11.727], [2.881, 0.093, 9.525], [2.544, 9.089, 10.018], [9.45, 2.54, 5.514], [2.49, 1.681, 7.004], [5.974, 7.558, 11.898], [7.912, 9.303, 5.792], [5.519, 8.763, 10.946], [6.479, 8.901, 9.652], [9.066, 6.73, 6.505], [6.662, 6.101, 11.639], [4.341, 6.862, 6.802], [4.889, 5.607, 5.897], [6.812, 2.342, 14.497], [9.337, 5.275, 5.823], [9.711, 3.827, 9.061], [0.211, 9.489, 15.965], [0.046, 7.358, 6.835], [2.236, 5.132, 10.38], [9.429, 5.035, 10.111], [7.828, 9.237, 7.425], [9.57, 9.392, 22.247], [6.962, 2.374, 19.911], [6.667, 3.968, 14.676], [0.183, 0.642, 21.968], [6.902, 7.642, 23.338], [5.75, 2.392, 23.778], [4.311, 2.39, 22.258], [2.942, 9.384, 23.72], [1.234, 9.665, 18.871], [0.498, 5.892, 23.784], [1.127, 7.362, 17.601], [5.751, 5.895, 23.778], [6.213, 0.665, 18.36], [9.44, 2.102, 20.032], [6.902, 4.143, 23.344], [2.941, 5.887, 23.732], [2.608, 1.242, 15.441], [0.184, 4.14, 21.971], [9.568, 2.392, 22.25], [7.767, 4.215, 19.599], [2.905, 0.64, 21.773], [5.431, 4.14, 21.962], [2.942, 2.382, 23.736], [9.312, 0.223, 17.983], [9.569, 5.892, 22.246], [3.369, 4.591, 17.884], [0.499, 2.389, 23.787], [2.894, 4.427, 15.28], [6.091, 3.981, 18.301], [3.856, 7.115, 15.032], [1.625, 2.572, 19.9], [5.271, 9.414, 18.571], [10.325, 5.854, 18.231], [3.999, 9.275, 20.008], [7.94, 0.568, 19.638], [5.432, 7.638, 21.952], [4.313, 5.888, 22.257], [2.908, 7.628, 21.772], [8.189, 2.396, 23.716], [7.949, 7.678, 19.673], [3.993, 5.867, 20.135], [3.953, 1.87, 17.459], [1.65, 7.637, 23.357], [1.649, 4.137, 23.363], [8.158, 4.142, 21.759], [1.304, 5.715, 19.621], [2.525, 6.172, 16.475], [8.158, 0.646, 21.758], [6.899, 0.643, 23.341], [9.241, 5.831, 20.044], [2.329, 2.881, 16.593], [8.19, 9.393, 23.708], [2.628, 4.216, 19.776], [4.254, 2.708, 20.077], [0.565, 1.091, 19.323], [2.906, 4.13, 21.779], [0.5, 9.39, 23.785], [4.315, 9.388, 22.25], [1.182, 6.492, 14.944], [1.651, 0.638, 23.359], [9.159, 7.61, 18.009], [0.186, 7.643, 21.963], [5.169, 5.815, 18.476], [5.751, 9.392, 23.771], [8.19, 5.896, 23.71], [6.307, 7.705, 18.022], [8.16, 7.64, 21.756], [8.556, 4.797, 17.678], [5.578, 5.678, 16.447], [5.429, 0.642, 21.956], [7.68, 5.27, 15.752], [5.527, 7.651, 15.997], [4.842, 9.569, 16.497], [3.804, 7.317, 17.775], [4.286, 0.664, 15.585], [10.431, 9.043, 17.65], [1.256, 8.065, 13.494], [6.793, 9.323, 19.925], [0.953, 4.751, 16.937], [6.729, 5.937, 19.831], [0.67, 2.86, 15.159], [4.347, 5.277, 13.85], [10.02, 1.139, 15.853], [5.312, 2.346, 18.694], [1.37, 4.258, 12.895], [0.827, 1.854, 17.531], [7.192, 7.101, 15.123], [5.696, 1.771, 15.532], [9.389, 4.997, 14.792], [8.253, 1.804, 14.905], [10.011, 9.103, 12.666], [2.407, 7.789, 19.578], [9.297, 9.365, 20.161], [0.63, 4.577, 14.646]]}, "structure_after_r2SCAN": {"cell_angstrom": [10.5, 10.5, 29.0], "elements": "O O O O O Si Si O Si Si Si O Si Si O O O Si O Si Si O O Si Si Si O O O O O Si O O O O O O O O Si O O O Si O O O O O O O O Si O O O Si Si O Si Si Si O Si O Si O O O O O Hf O O O Hf O Hf O O O O O O O Hf O O O Hf Hf O O O O Hf O O O O O O Hf Hf O Hf O Hf O O Hf O O Hf Hf O O Hf O Hf O Hf O Hf O Hf O O Hf O Hf O O Hf O O O O O O O Hf Hf O O Ti Ti Tb O O O O Tb Tb Ti O O O O O O O Tb O Ti", "tags": "1010110000001111001011010011000100110011101000010101110010110100101101102112222212121122122122212121111111122221112221122112111222121212212112111111111111111111111111", "positions_angstrom": [[9.53, 7.997, 10.561], [6.463, 9.793, 5.213], [8.26, 6.237, 12.071], [7.145, 3.904, 5.593], [6.055, 1.779, 12.941], [9.336, 0.964, 9.035], [5.062, 9.721, 6.051], [4.737, 3.018, 6.137], [2.286, 0.317, 6.13], [1.471, 7.931, 7.399], [6.609, 5.971, 8.486], [3.157, 4.156, 7.867], [1.729, 5.42, 11.793], [9.501, 6.45, 11.074], [1.565, 8.196, 9.0], [4.127, 1.531, 11.245], [5.326, 6.929, 8.111], [5.747, 4.28, 6.328], [2.872, 6.119, 12.635], [3.699, 2.698, 7.326], [10.335, 9.29, 11.208], [5.912, 4.954, 12.444], [3.79, 0.089, 5.494], [4.946, 0.751, 12.409], [8.681, 3.822, 6.161], [6.807, 9.943, 8.48], [10.026, 10.444, 10.108], [3.915, 8.414, 10.422], [4.597, 8.189, 5.941], [6.177, 4.528, 7.879], [0.676, 4.201, 8.505], [3.499, 1.518, 9.768], [8.748, 3.639, 7.781], [8.982, 10.395, 5.273], [0.452, 6.5, 11.876], [6.769, 5.811, 10.043], [1.889, 9.407, 6.842], [8.011, 6.479, 7.765], [9.608, 2.421, 9.736], [7.704, 0.706, 9.002], [2.132, 4.076, 9.131], [4.516, 2.015, 8.545], [4.061, 0.149, 13.619], [9.978, 0.842, 7.49], [9.97, 1.032, 5.874], [5.452, 10.163, 7.59], [8.366, 7.775, 5.45], [2.309, 2.618, 9.81], [2.732, 6.909, 7.147], [1.512, 9.087, 11.304], [0.962, 0.732, 5.266], [5.665, 10.015, 11.701], [2.841, 0.06, 9.465], [2.502, 9.067, 10.0], [9.45, 2.54, 5.514], [2.49, 1.681, 7.004], [5.926, 7.48, 11.832], [7.912, 9.303, 5.792], [5.458, 8.669, 10.877], [6.467, 8.883, 9.632], [9.066, 6.73, 6.505], [6.689, 6.055, 11.647], [4.341, 6.862, 6.802], [4.889, 5.607, 5.897], [6.69, 1.948, 14.437], [9.337, 5.275, 5.823], [9.702, 3.892, 9.062], [0.179, 8.905, 15.46], [0.046, 7.358, 6.835], [2.25, 5.2, 10.275], [9.476, 5.185, 10.04], [7.828, 9.237, 7.425], [9.222, 8.93, 21.975], [6.732, 1.987, 19.564], [6.538, 3.556, 14.73], [-0.166, 0.18, 21.696], [6.553, 7.18, 23.066], [5.402, 1.93, 23.506], [3.962, 1.928, 21.986], [2.594, 8.922, 23.448], [0.925, 9.281, 18.414], [0.149, 5.43, 23.512], [0.874, 6.901, 17.362], [5.402, 5.433, 23.506], [5.835, 0.231, 18.19], [9.218, 1.584, 19.713], [6.554, 3.681, 23.072], [2.592, 5.425, 23.46], [2.212, 0.77, 15.314], [-0.165, 3.678, 21.699], [9.219, 1.93, 21.978], [7.438, 3.87, 19.31], [2.556, 0.178, 21.501], [5.082, 3.678, 21.69], [2.593, 1.92, 23.464], [9.015, -0.445, 17.666], [9.22, 5.43, 21.974], [3.083, 4.352, 17.624], [0.15, 1.927, 23.515], [2.612, 4.062, 15.052], [5.764, 3.641, 18.037], [3.497, 6.945, 14.892], [1.444, 2.226, 18.762], [4.924, 8.959, 18.373], [10.067, 5.422, 17.984], [3.657, 8.866, 19.802], [7.621, 0.115, 19.385], [5.083, 7.176, 21.68], [3.965, 5.426, 21.985], [2.559, 7.166, 21.5], [7.841, 1.934, 23.444], [7.694, 7.287, 19.383], [3.711, 5.435, 19.867], [3.691, 1.641, 17.092], [1.302, 7.175, 23.085], [1.3, 3.675, 23.091], [7.81, 3.68, 21.487], [1.003, 5.279, 19.423], [2.287, 5.82, 16.25], [7.809, 0.184, 21.486], [6.55, 0.181, 23.069], [8.929, 5.4, 19.779], [1.858, 2.512, 16.404], [7.841, 8.931, 23.436], [2.368, 3.839, 19.465], [3.951, 2.262, 19.779], [0.176, 0.681, 18.662], [2.557, 3.668, 21.507], [0.151, 8.928, 23.513], [3.966, 8.926, 21.978], [0.928, 6.125, 14.732], [1.302, 0.176, 23.087], [8.921, 7.182, 17.698], [-0.162, 7.181, 21.691], [4.879, 5.483, 18.181], [5.402, 8.93, 23.499], [7.842, 5.434, 23.438], [6.065, 7.333, 17.708], [7.812, 7.178, 21.484], [8.262, 4.453, 17.419], [5.167, 5.399, 16.083], [5.08, 0.18, 21.684], [7.529, 5.016, 15.517], [5.266, 7.422, 15.739], [4.52, 9.281, 16.297], [3.54, 7.055, 17.62], [4.004, 0.417, 15.488], [10.167, 8.599, 17.174], [1.322, 7.957, 13.692], [6.465, 8.872, 19.682], [0.641, 4.324, 16.687], [6.416, 5.586, 19.553], [0.513, 2.558, 14.656], [4.352, 4.93, 13.897], [10.093, 0.572, 14.838], [5.037, 1.958, 18.407], [1.026, 4.142, 12.5], [0.188, 1.33, 16.837], [6.925, 6.842, 14.894], [5.62, 1.303, 15.464], [9.144, 4.713, 14.521], [8.15, 1.344, 14.591], [10.157, 9.424, 12.814], [2.043, 7.413, 19.336], [8.964, 8.898, 19.916], [0.411, 4.285, 14.267]]}, "notes_on_the_results": {"known_limit": "Where our DFT code holds a lanthanide's 4f shell in the core, it uses pslibrary's PAW files with an added f projector. That projector was set by agreement with VASP, so a repeat in VASP isn't wholly independent. "}, "run_times": ["melt and quench of 2 cells with the learned potential PET-MAD, 64 runs (166 atoms): 2,041 to 7,983 s each on 4 vCPUs (AMD EPYC, Intel Xeon).", "r²SCAN relaxation in our DFT code, 128 runs (166 atoms): 125 to 1,268 s each on 16 vCPUs (AMD EPYC, Intel Xeon).", "HSE06 single point in our DFT code, 4 runs (166 atoms): 578 to 921 s each on 16 vCPUs (AMD EPYC, Intel Xeon)."]}